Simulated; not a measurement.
{"formula": "AgFeF4", "space_group": "Cmcm", "property": "refractive index and optical absorption", "method": {"name": "r²SCAN+U by independent particles, moved to HSE06's gap, without excitons, local fields, phonons or spin–orbit coupling", "program": "dft", "known_error": "We have no test on magnets, and in our tests on 54 other crystals with direct gaps over 1.2 eV, it missed the refractive index measured below the gap by 3% on average."}, "notes": ["In a magnet one shift for all transitions is crude, and those within an ion's own shell, which colour many such crystals, are missing.", "The onsets share the error of HSE06's gap. In our tests on 44 magnetic insulators of 3d metals, HSE06 missed the measured gap, mostly an edge of absorption, by 0.7 eV on average, and was usually too wide.", "The remaining notes are on the crystal's structure and ground state.", "In our tests on five chlorides and bromides, the gap in r²SCAN with a U was up to 1.5 eV too narrow. We have tested no fluoride, whose gap may be several eV too narrow.", "r²SCAN+U can choose the wrong magnetic order, or give one to a crystal that really has none."], "caution": "Some of these results are doubtful; see the notes after them.", "values": {"refractive_index_at_long_wavelengths": 1.64, "electronic_permittivity": 2.69, "refractive_index_at_589_nm": 1.68, "refractive_index_at_589_nm_by_polarisation": {"along a": 1.65, "along b": 1.73, "along c": 1.65}, "birefringence_at_long_wavelengths": 0.061, "birefringence_at_589_nm": 0.078, "abbe_number": 22, "onset_of_direct_absorption_at_1_per_μm_eV": 3.49, "onset_above_band_gap_eV": 0.14, "onset_of_direct_absorption_at_10_per_μm_eV": 3.59, "direct_absorption_at_589_nm_per_μm": 0, "efficiency_of_an_ideal_solar_cell_0.5_μm_thick_by_direct_absorption_percent": 1.3}, "structure": {"cell": {"a": 3.886, "b": 11.3, "c": 7.513}, "sites": [["Ag", "4c", 0, 0.2771, 0.25], ["Fe", "4a", 0, 0, 0], ["F", "4b", 0, 0.5, 0], ["F", "4c", 0, 0.0492, 0.25], ["F", "8f", 0, 0.1624, 0.5636]], "relaxed_in": "r²SCAN+U (U = 2.5 eV on Fe)", "starting_structure": "a calculated one, made by putting other elements into a structure from the Materials Project or the Crystallography Open Database and relaxing it with the learned potential PET-OMat"}, "ground_state": {"method": "r²SCAN+U", "program": "dft", "energy_above_hull_meV_per_atom": 11, "magnetic_order": "antiferromagnetic"}, "notes_on_the_results": {"notes": ["Every transition is moved up by 1.43 eV, which makes the least direct gap 3.35 eV, as in HSE06. That is also its band gap.", "The transition across r²SCAN+U's least direct gap is forbidden or nearly so: its Kane energy 2|p|²/m is under 0.01 eV. No transition at that point up to 3.0 eV higher has a mean Kane energy of 1 eV.", "The polarisations' onsets lie close together: their spread, from where one reaches 1 per μm to where all do, is 0.04 eV.", "Up to 10 eV, the mean ε₂, smoothed, has peaks of 0.89 at 4.0 eV, 0.53 at 5.0 eV, 2.3 at 7.1 eV and 1.8 at 8.9 eV.", "The order of its spins splits polarisations that the given structure makes alike, so the spread of the onsets is unsure, and the birefringence may owe something to that order."]}, "run_times": {"this_property": ["HSE06 single point with band energies (24 atoms, 24 k-points, bands at 4 k-points, spin-polarised): 55 s on 16 vCPUs (AMD EPYC).", "r²SCAN+U single point with independent-particle optics, 2 runs (24 atoms, 120 k-points, spin-polarised): 42 s (1 k-point for the optics, 55 empty bands) and 23 min (92 empty bands) on 16 vCPUs (AMD EPYC).", "Together these used 6.5 vCPU-hours."]}}